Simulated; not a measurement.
{"formula": "Hg4BeSe5", "space_group": "I-4", "property": "point defect", "of": {"defect": "Hg vacancy"}, "method": {"name": "r²SCAN+rVV10 supercell at one k-point, searched from several starting structures in PBEsol, corrected for its size, and set against HSE06's band edges", "program": "VASP 6.6.1, with our DFT code for the band edges and the permittivity, and pydefect 0.10.1 for the correction"}, "notes": ["The remaining notes are on the crystal's structure and ground state.", "With spin–orbit coupling a gap in r²SCAN+rVV10 is usually too narrow, so it needn't be nearer the real one than the gap without."], "caution": "Some of these results are doubtful; see the notes after them.", "structure": {"cell": {"a": 9.336, "c": 5.957}, "sites": [["Hg", "8g", 0.1011, 0.2874, 0.4983], ["Be", "2a", 0, 0, 0], ["Se", "2c", 0, 0.5, 0.25], ["Se", "8g", 0.0843, 0.8201, 0.789]], "relaxed_in": "r²SCAN+rVV10", "starting_structure": "a calculated one, made by putting other elements into a structure from the Materials Project or the Crystallography Open Database and relaxing it with the learned potential PET-OMat"}, "values": {"host_band_gap_eV": 0.62, "stable_charges": [2, 0, -2], "further_charges_may_be_stable": true, "transition_levels": [{"charges": "+2/0", "above_valence_band_eV": 0.07, "below_conduction_band_eV": 0.55}, {"charges": "0/-2", "above_valence_band_eV": 0.3, "below_conduction_band_eV": 0.32}], "formation_energy_with_fermi_level_at_valence_band_top_eV": {"+4": 1.72, "+3": 1.29, "+2": 1.17, "0": 1.3, "-2": 1.91}, "formation_energy_with_fermi_level_in_mid_gap_eV": 1.29, "growth_for_these_energies": {"favours_the_defect": "most", "chemical_potentials_from_elements_at_0_K_eV": {"Hg": -0.51}, "in_equilibrium_with": ["the phases into which the crystal would decompose, in its place", "elemental Se", "solid HgSe from the Materials Project"]}, "opposite_growth": {"chemical_potentials_from_elements_at_0_K_eV": {"Hg": 0.0}, "in_equilibrium_with": ["the phases into which the crystal would decompose, in its place", "elemental Hg"], "adds_to_formation_energy_eV": 0.51}}, "ground_state": {"method": "r²SCAN+rVV10", "program": "our DFT code", "energy_above_hull_meV_per_atom": 35, "magnetic_order": "none"}, "notes_on_the_results": {"notes": ["Charges from +4 to −2 were calculated, in a supercell of 50 atoms whose images lie 11.1 Å apart. There, at one mean-value k-point, away from Γ, VASP relaxed 37 defect structures with PBEsol, and then, with r²SCAN+rVV10, the best at each charge that the defect held. A relaxation stops, often at its first step in the second functional, once it is predicted to gain under 4 meV more in the first or 8 meV in the second, and that gain is counted. One that runs out of steps may have up to 50 meV left. The size correction (after Kumagai and Oba) uses a static permittivity of 18.8 to 20.0 by axis, from our DFT code's perturbation theory with r²SCAN. That functional gives this crystal a direct gap of only 0.16 eV, so the permittivity is a rough one, from a coarse k-mesh that avoids the points of high symmetry.", "Aligned by the mean electrostatic potential, HSE06's valence-band top lies 0.24 eV below r²SCAN+rVV10's, and its conduction-band bottom 0.25 eV above r²SCAN+rVV10's, whose gap is 0.12 eV with the supercell's settings. Spin–orbit coupling is left out, and may narrow that gap by up to a few tenths of an eV. Unless it is said below, a deep level stays put while those edges move, so its depth changes by that edge's shift.", "The level (+2/0) takes more than one electron at once, and there the charge +1 lies at most 0.07 eV higher (which is what a free hole adds to the charge of 0), so the size of any negative U isn't known. The level (0/−2) takes more than one electron at once (negative U), and there the charge −1 lies 0.25 eV higher by a hydrogen-like estimate.", "At a charge of −2, its 4 nearest Se (at first 2.65 to 2.69 Å away) move about 0.3 Å inwards. At a charge of 0, one Se atom nearby moves 1.2 Å towards the site, and then has 1 Se at 2.41 Å and 2 Hg at 2.71 Å. At a charge of +2, one Se atom nearby moves 3.1 Å, into the empty site, and then has 3 Se at 2.47 to 2.77 Å.", "At a charge of +4 it or the atoms near it can rearrange, but the best such structure that was found misses being stable by 0.56 eV where it comes nearest: one Se atom nearby moves 2.6 Å, into the empty site, and then has 3 Se at 2.37 to 2.49 Å.", "These energies put the crystal 35 meV per atom above its competing phases of other formulas, so it is taken as level with them, which narrows the chemical potentials' range or fixes them.", "At a charge of 0 or above, the vacancy's holes can bond the anions around it in many ways. So further starting structures brought those anions together, or moved one towards the empty site. The most promising new structures, if any, were also relaxed in r²SCAN+rVV10, and count where it finds them clearly lower. A still lower one isn't ruled out. That near the valence-band top, and at so high a charge, (+2/0) may not lie in the gap at all, given the error of the correction for the cell's size.", "At a charge of +3, where it isn't stable, the last carriers may be the band's own, which only so small a cell holds near the defect. The level (+2/0) lies inside r²SCAN's own valence band, and would leave the gap if it moved with that edge to HSE06's. At a charge of +2 it has in effect become Se on Hg's site beside a vacancy of Se. No barrier to that change was calculated, so a plain vacancy may persist, with other levels. Only the nearest neighbours are listed, so longer bonds may be left out.", "The remaining notes are on the crystal's structure and ground state.", "In r²SCAN+rVV10, a gap as narrow as this crystal's is often half the real one, or less."], "on_the_method": {"known_error": "This sort of defect wasn't checked systematically, but donors' levels deeper than 0.1 eV were 0.4 eV from measured ones on average, and anion vacancies' 0.6 eV; formation energies were 0.5 eV off for Schottky and Frenkel pairs, nearly all in halides, and a like calculation of neutral oxygen vacancies was 0.8 eV off."}}, "run_times": {"this_property": ["Our DFT code, r²SCAN single point, 2 runs (10 atoms): 8 s (32 k-points) and 15 s (160 k-points) on 4 vCPUs (AMD EPYC).", "Our DFT code, r²SCAN single point with band energies (10 atoms, 96 k-points, bands at 91 k-points): 10 s on 16 vCPUs (AMD EPYC).", "Our DFT code, r²SCAN single point with band energies, 2 runs (10 atoms, 96 k-points, bands at 3 k-points): 10 s each on 4 vCPUs (AMD EPYC).", "Our DFT code, HSE06 single point (10 atoms, 81 k-points): 86 s on 16 vCPUs (Intel Xeon).", "Our DFT code, HSE06 single point with band energies (10 atoms, 81 k-points, bands at 3 k-points): 81 s on 16 vCPUs (AMD EPYC).", "Our DFT code, r²SCAN single point with band energies (10 atoms, 81 k-points, bands at 4 k-points): 15 s on 4 vCPUs (Intel Xeon 6975P-C).", "Our DFT code, r²SCAN DFPT permittivity and Born charges with their ground state (10 atoms, 45 k-points): 12 min on 4 vCPUs (Intel Xeon 6975P-C).", "Our DFT code, r²SCAN DFPT Γ-point phonons with their ground state (10 atoms, 45 k-points): 93 min on 4 vCPUs (AMD EPYC).", "pydefect, finite-size charge corrections, 28 runs: 2 to 3 s each on 4 vCPUs (Intel Xeon), summing to 61 s.", "Its runs, timed or not, include those on the perfect crystal, and any on an element, but not those behind its hull of competing phases."]}}